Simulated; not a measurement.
{"formula": "HfTiO4", "space_group": "I4_1md", "property": "Seebeck coefficient against doping and temperature", "of": {"carriers": "holes"}, "method": {"name": "Boltzmann equation at a constant relaxation time, on HSE06's bands with spin–orbit coupling, as our own script fitted them to its levels and r²SCAN's", "program": "The DFT code and BoltzTraP2 26.3.1", "known_error": "In our only tests with gaps over 1 eV in r²SCAN, on three oxides and TiCoSb, whose gaps reach 2.2 eV, it fell short of all 14 measured coefficients, typically by a third."}, "notes": ["BoltzTraP2 interpolated the bands from 201 k-points that symmetry leaves distinct, and misses further points near the edges by about 1 meV.", "Each mass is that of one parabolic band with as many holes and the same conductivity or Seebeck coefficient.", "The values without an axis are for grains of all orientations side by side.", "While one sign of carrier conducts, the coefficient depends on how the relaxation time changes with energy, and not on its length. The second set of values has scattering in proportion to the density of states, which in doped crystals missed measurements by more, nearly always falling short, and sometimes had the wrong sign.", "Doping only moves the Fermi level in the static crystal's bands, which is crude at 10²¹ per cm³. Phonon drag and polarons are left out, and whether the crystal can be so doped or so heated isn't calculated.", "The remaining notes are on the crystal's structure and ground state.", "The gap in r²SCAN is typically 20 to 30% too narrow, by our tests."], "caution": "Some of these results are doubtful; see the notes after them.", "structure": {"cell": {"a": 6.678, "c": 6.177}, "sites": [["Hf", "4a", 0, 0, 0], ["Ti", "4a", 0, 0, 0.4995], ["O", "8b", 0, 0.1923, 0.2641], ["O", "8b", 0, 0.1966, 0.7374]], "relaxed_in": "r²SCAN", "starting_structure": "a calculated one from the Alexandria database"}, "values": {"net_doping_per_cm3": [1e+18, 1e+19, 1e+20, 1e+21], "seebeck_coefficient_microvolt_per_K": {"300 K": [581, 383, 194, 58], "600 K": [670, 472, 276, 109], "900 K": [725, 527, 331, 153]}, "seebeck_coefficient_with_scattering_by_density_of_states_microvolt_per_K": {"300 K": [534, 337, 155, 35], "600 K": [622, 424, 230, 68], "900 K": [670, 472, 276, 97]}, "seebeck_coefficient_by_axis_microvolt_per_K": {"a": {"300 K": [579, 382, 193, 57], "600 K": [668, 470, 275, 107], "900 K": [723, 525, 328, 150]}, "c": {"300 K": [586, 388, 198, 61], "600 K": [674, 476, 281, 114], "900 K": [731, 533, 337, 159]}}, "conductivity_over_relaxation_time_1e18_per_ohm_m_s": {"300 K": [0.014, 0.14, 1.4, 14], "600 K": [0.014, 0.14, 1.4, 13], "900 K": [0.014, 0.14, 1.4, 13]}, "conductivity_over_relaxation_time_by_axis_1e18_per_ohm_m_s": {"a": {"300 K": [0.016, 0.16, 1.6, 15], "600 K": [0.015, 0.15, 1.5, 14], "900 K": [0.015, 0.15, 1.5, 14]}, "c": {"300 K": [0.011, 0.11, 1.1, 11], "600 K": [0.011, 0.11, 1.1, 11], "900 K": [0.011, 0.11, 1.1, 11]}}, "fermi_level_below_the_valence_band_top_eV": {"300 K": [-0.11, -0.05, 0.02, 0.18], "600 K": [-0.27, -0.16, -0.03, 0.16], "900 K": [-0.46, -0.28, -0.1, 0.14]}, "conductivity_mass_in_electron_masses": {"300 K": [2.0, 2.0, 2.0, 2.1], "600 K": [2.0, 2.0, 2.0, 2.1], "900 K": [2.1, 2.1, 2.1, 2.2]}, "seebeck_mass_in_electron_masses": {"300 K": [2.0, 2.0, 2.0, 2.0], "600 K": [2.0, 2.0, 2.0, 2.0], "900 K": [2.0, 2.0, 2.0, 2.1]}, "highest_power_factor_over_relaxation_time_1e10_W_per_m_K2_s": {"300 K": 5.9, "600 K": 16, "900 K": 30}, "doping_at_that_power_factor_per_cm3": {"300 K": 2e+20, "600 K": 7e+20, "900 K": 1e+21}, "seebeck_coefficient_at_that_power_factor_microvolt_per_K": {"300 K": 138, "600 K": 134, "900 K": 153}, "gap_of_these_bands_eV": 3.96}, "ground_state": {"method": "r²SCAN", "program": "dft", "energy_above_hull_meV_per_atom": 50, "magnetic_order": "none"}, "notes_on_the_results": {"notes": ["The bands are r²SCAN's, corrected by a fit to HSE06's own levels at 36 k-points. Near the edges the fit misses a point that is left out of it by about 6 meV, on average.", "The bands have a gap of 3.96 eV, against a gap of 2.77 eV in r²SCAN with spin–orbit coupling.", "Within 0.3 eV of their top, the valence bands have maxima at Γ (one valley).", "The highest power factor is sought among the dopings of 10¹⁷ to 10²¹ per cm³ that give the coefficient the carriers' own sign, and leave the Fermi level within 0.5 eV of the gap. At 900 K it is still rising at one of those limits.", "The remaining notes are on the crystal's structure and ground state.", "Another structure of this formula, one from the Materials Project in space group P1, lies 21 meV per atom below the crystal."]}, "run_times": {"this_property": ["r²SCAN+SOC single point with band energies, 5 runs (12 atoms, 4×4×4 k-mesh): from 13 s (bands at 18 k-points) to 26 s (bands at 74 k-points) on 16 vCPUs (AMD EPYC), summing to 91 s.", "r²SCAN+SOC single point with band energies (12 atoms, 4×4×4 k-mesh, bands at 6 k-points): 17 s on 4 vCPUs (AMD EPYC).", "Gaussian-process model of a hybrid's correction to the bands, 3 runs: 2 to 3 s each on 4 vCPUs (AMD EPYC), summing to 7 s.", "HSE06+SOC single point with band energies, 2 runs (12 atoms, 3×3×3 k-mesh, light settings): 91 s (bands at 12 k-points) and 1.8 min (bands at 18 k-points) on 16 vCPUs (AMD EPYC).", "BoltzTraP2, band interpolation and Boltzmann transport (12 atoms, 26 bands, 201 irreducible k-points): 16 s on 4 vCPUs (AMD EPYC).", "BoltzTraP2, band interpolation and search for valleys (12 atoms, 26 bands, 201 irreducible k-points): 4 s on 4 vCPUs (AMD EPYC).", "Together these used 80 vCPU-minutes."]}}